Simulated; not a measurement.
{"formula": "SrGeIrO6", "space_group": "P-31c", "property": "effective masses", "method": {"name": "r²SCAN without spin–orbit coupling or phonons, as the bare bands' conductivity masses, averaged over each edge's carriers at 300 K", "program": "The DFT code and BoltzTraP2 26.3.1", "known_error": "We have no test on magnets or on bands as narrow as its holes', whose masses depend strongly on the functional, and whose real carriers often hop as small polarons."}, "notes": ["A carrier's mass is the harmonic mean over directions.", "The distance to the next band is the least at one k-point, among the states within 0.1 eV of the edge.", "The masses are averaged over magnetic domains.", "Spin–orbit coupling on its heavy atoms can change the masses markedly.", "The moments are held in their order, which a real crystal may have lost at 300 K. Another order, even of nearly the same energy, can halve or double a heavy mass.", "The remaining notes are on the crystal's structure and ground state.", "The magnetic orders were compared without spin–orbit coupling, which is strong on Ir, and can change which is lowest.", "r²SCAN can choose the wrong magnetic order, or give one to a crystal that really has none."], "caution": "Some of these results are doubtful; see the notes after them.", "structure": {"cell": {"a": 5.082, "c": 10.805}, "sites": [["Sr", "2b", 0, 0, 0], ["Ge", "2c", "1/3", "2/3", 0.25], ["Ir", "2d", "2/3", "1/3", 0.25], ["O", "12i", 0.0042, 0.3779, 0.1524]], "relaxed_in": "r²SCAN", "starting_structure": "a calculated one from the Alexandria database"}, "values": {"electron_mass_mₑ": 2.2, "electron_masses_by_direction_mₑ": {"in the ab plane": 1.6, "along c": 8.1}, "electron_density_of_states_mass_mₑ": 2.5, "effective_density_of_conduction_states_at_300_K_per_cm3": 1e+20, "distance_to_the_next_conduction_band_of_its_spin_eV": 0.0, "hole_mass_mₑ": 4.5, "hole_masses_by_direction_mₑ": {"in the ab plane": 4.0, "along c": 5.9}, "hole_density_of_states_mass_mₑ": 5.2, "effective_density_of_valence_states_at_300_K_per_cm3": 3e+20, "distance_to_the_next_valence_band_of_its_spin_eV": 0.0}, "ground_state": {"method": "r²SCAN", "program": "dft", "energy_above_hull_meV_per_atom": 4, "magnetic_order": "antiferromagnetic", "kind_of_order_is_decided_in_this_method": false}, "notes_on_the_results": {"notes": ["The gap of these bands, 0.53 eV, is well under HSE06's, 1.74, but HSE06 can overstate the gaps of such compounds, so either may be the nearer.", "The real crystal may be a metal, without these band edges.", "The magnetic cell is twice as large as the crystal's primitive cell. That folds the bands, so the next band can be the same one, brought from another wavevector.", "The remaining notes are on the crystal's structure and ground state.", "The magnetic order is undecided, since the states that were compared may fill their orbitals differently.", "Without a U, the gap in r²SCAN of a compound with moments on an open d shell can be several times too narrow."]}, "run_times": {"this_property": ["r²SCAN single point with band energies, 5 runs (36 atoms, 90 k-points, spin-polarised): from 59 s (bands at 38 k-points) to 2.4 min (bands at 320 k-points) on 16 vCPUs (AMD EPYC), summing to 10 min.", "BoltzTraP2, band interpolation and Boltzmann transport (36 atoms, 18 bands, 503 irreducible k-points): 6 s on 4 vCPUs (Intel Xeon).", "Together these used 2.8 vCPU-hours."]}}